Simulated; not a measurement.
{"property": "capture of carriers at a defect's level", "host": "wurtzite GaN", "formula": "GaN", "space_group": "P6_3mc", "defect": "Be on a site of Ga next to an interstitial F", "symbol": "Be_Ga–F_i", "level": "(0/-1)", "series": ["Capture at the levels of Be_Ga–F_i in wurtzite GaN", "Capture at the (0/-1) level of Be_Ga in wurtzite GaN, alone and with a neighbouring defect", "Capture at the (0/-1) level of F_i in wurtzite GaN, alone and with a neighbouring defect"], "method": "Every value is calculated by DFT, and not measured, in our plane-wave PAW DFT code. Each is under its method's name: the screened hybrid HSE06; DD-r²SCAN, which is r²SCAN with a share of 1/ε∞ = 0.184 of unscreened exact exchange; the middle-range hybrid HISS; or plain r²SCAN, whose gap is too narrow. The cell has 156 sites, on r²SCAN's lattice, with one mean-value k-point and smooth cutoffs centred on 510 eV (HSE06 and HISS) and 570 eV (DD-r²SCAN and r²SCAN). Each charge's start came from a search of many sites, shapes and spins in r²SCAN and HSE06, on an earlier build. HSE06 relaxed those starts. To find two states that a downhill path joins, one charge's structure is then given the other charge and relaxed. Each method relaxed both states at those spins, and followed each along the line through the minima, with closed shells kept unpolarised. Lower electronic states were searched for at both minima's structures, and not at the other points. The points take a looser SCF tolerance than the default, which moved a test's energy by under 0.2 meV. Where the carrier leaves its orbital on the defect, the difference of the two curves is extended as a straight line. Levels have Kumagai and Oba's correction (Phys. Rev. B 89, 195205), and count from that method's own band edges. The ions beyond the cell are added, as a second vibration that a point charge displaces, to the relaxation energies, Huang–Rhys factors, light, barriers and cross-sections. Cross-sections follow Alkauskas, Yan and Van de Walle (Phys. Rev. B 90, 075202), on each method's anharmonic curves. All take HSE06's electron–phonon coupling with the bands within 26 meV of the edge, uncorrected for the cell's charge, and a point charge's Sommerfeld factor at HSE06's harmonic mean mass. That analysis is by our own code. There is no spin–orbit coupling, dispersion term, vibrational entropy or narrowing of the gap by vibrations.", "lab_check": {"result": "This kind missed most of the marks that were set before it was compared with measurements. Only its levels passed. The figures are HSE06's, mostly for Si, Ge and GaN, and no gate oxide or silicon nitride was checked.", "levels": "Passed in HSE06 and DD-r²SCAN, and missed in the other two. 55 of 57 were found, and missed by 0.13 eV on average (10% of the gap), and by up to 0.67. DD-r²SCAN's missed by 0.13, HISS's by 0.18 and r²SCAN's by 0.28. Differences within a host missed by 0.14 eV, which is 90% of their mean size, though those over 0.2 eV had the right sign in 93% of pairs. The only three in oxides (Ga₂O₃ and ZnO) were all about 0.4 eV too shallow (34 to 71% of their depth). HSE06's gaps of GaN and AlN are 8% too narrow, and the other hybrids' 5 to 16% too wide. Oxides' gaps may be further off.", "relaxation_energies": "Missed. 20 were too large by 0.17 eV on average (53% of the measured mean), as an offset and not a factor, and the other hybrids' were larger still. In GaN about 0.07 eV of that comes from how the measured ones are defined. Changes within a host were good to 28%, and those over 0.1 eV had the right sign in 96% of pairs. Ten phonon energies were 37% too low, largely as they leave out the ions beyond the cell.", "light": "Missed. All 16 energies were too low, by 0.45 eV on average (17%; DD-r²SCAN's missed by 12% and HISS's by 11%) and by up to 1.3 in ZnO, though changes over 0.2 eV within a host all had the right sign. Ten widths in GaN were within 11% on average, but their order was unreliable.", "cross_sections": "Missed badly. 30 of 44 got a value. The 16 that release under three times their relaxation energy were off by a median factor of 10, and by up to 10⁵. The other 14 were off by a median factor of about 6,000, and by up to 10¹⁰ or more, nearly all too low, as were all 7 at attractive centres.", "barriers": "Missed. The cross-sections' own had a value for only 11, which missed by 0.02 eV on average, or as much as their size. Of the 16 classical barriers on the curves, 8 were under 0.1 eV, and the rest were 0.12 to 2.3 eV. So a high barrier or a small cross-section here doesn't show that the real capture is slow."}, "known_error": "A random sample, of 69 levels of 25 defects, was repeated in HSE06 in a cell about twice as large, at one k-point. In gaps over 2 eV the levels moved by 0.3% of the gap on average, the relaxation energies by 1.5% of their mean and the barriers by 5% of theirs. In narrower gaps those were 1.3%, 7% and 27%, the last mostly in a few cases. Cross-sections typically moved under twofold, but at worst by over 10⁵ (in Ge). By the later, fuller set of those repeats, about one in nine distances between the minima, and one in seven Huang–Rhys factors, moved by 10% or more. Searching 26 crossings in all coordinates changed their barriers by about 20% of their mean, and lowered 5 by over 0.1 eV. In a small cell, VASP's HSE06 repeated 172 sums of the two relaxation energies to 0.3% of their mean in the wider gaps, and to 0.5% in the narrower. In one more it ended in another electronic state, and was 55% higher. A barrier that rests on an extended curve is rough. Searching 61 defects again, with three times the random moves, found a lower state at 7 of their 183 stable charges (4%).", "definitions": "Q is the mass-weighted distance along the straight line from the higher charge's minimum (x = 0) to the lower's (x = 1). A charge's relaxation energy is its energy at the other's structure above its own minimum. Its phonon energy is from the cell's curvature along Q about that minimum, and its Huang–Rhys factor counts the phonons in its relaxation. A barrier on the curves is the least classical energy at which the two states meet, with the carrier at its band's edge. Tunnelling or a crossing off the line can make a real activation energy far lower, and a repulsive centre's field adds to it. Marcus's is (released − λ)²/4λ, for the mean relaxation energy λ, where the two are within twofold. A capture is inverted if it releases more than the final charge's relaxation energy. Light's energies are vertical ones, between the level and that band's edge. They're given where they lie in the gap and both charges keep the carrier on the defect, and don't show that it glows. A width is at half height, for a Gaussian. It takes one vibration along the line for all those in the cell, and so is narrower than they would give wherever soft and stiff ones both take part. A cross-section is for direct capture by many phonons alone, into one final structure, and is the coefficient over √(3kT/m), with the density-of-states mass. It leaves out capture through excited or hydrogen-like states, other vibrations, Auger capture and light, so a real one can be far larger. The carrier is taken to be in its band, though many oxides trap holes by themselves. A host's atom between the sites, with an empty site beside it, has sometimes just swung aside by about 1 Å, with its bonds whole. A small v is a vacancy.", "notes_with_values_in_HSE06_unless_they_name_another_method": ["Some of these results are doubtful; see the notes after them."], "band_gap_eV": {"HSE06": 3.21, "DD-r²SCAN": 3.69, "HISS": 4.06, "r²SCAN": 2.36}, "level_above_valence_band_eV": {"HSE06": 1.59, "DD-r²SCAN": 1.59, "HISS": 1.89, "r²SCAN": 0.86}, "distance_between_the_minima_u½Å": {"HSE06": 4.23, "DD-r²SCAN": 4.34, "HISS": 4.29, "r²SCAN": 4.3}, "longest_move_of_an_atom_Å": {"HSE06": 0.8, "DD-r²SCAN": 0.83, "HISS": 0.83, "r²SCAN": 0.82}, "part_of_each_relaxation_energy_from_ions_beyond_the_cell_eV": 0.14, "states": [{"charge": 0, "net_spin_μB": 0, "structure_in_HSE06": "One Be lies 0.53 Å from a 4-fold site of Ga, with 1 F at 1.63 Å and 3 N at 1.74 to 1.79 Å. One F lies 0.99 Å from a 4-fold site of N, with 1 N at 1.46 Å and 1 Be at 1.63 Å. Those two atoms are 1.63 Å apart.", "relaxation_energy_eV": {"HSE06": 1.69, "DD-r²SCAN": 1.67, "HISS": 2.12, "r²SCAN": 1.1}, "phonon_energy_meV": {"HSE06": 35, "DD-r²SCAN": 33, "HISS": 38, "r²SCAN": 28}, "Huang_Rhys_factor": {"HSE06": 46.0, "DD-r²SCAN": 48.0, "HISS": 54.0, "r²SCAN": 35.0}}, {"charge": -1, "net_spin_μB": 1, "structure_in_HSE06": "One Be lies 0.42 Å from a 4-fold site of Ga, with 1 F at 1.53 Å and 3 N at 1.80 to 1.82 Å. One F lies between the sites, with 1 Be at 1.53 Å, 5 N at 2.05 to 2.66 Å and 4 Ga at 2.39 to 2.53 Å. Those two atoms are 1.53 Å apart.", "relaxation_is_a_rough_one_from_an_extended_curve_in": "HSE06, DD-r²SCAN, HISS and r²SCAN", "relaxation_energy_eV": {"HSE06": 3.4, "DD-r²SCAN": 3.46, "HISS": 3.87, "r²SCAN": 2.88}, "phonon_energy_meV": {"HSE06": 38, "DD-r²SCAN": 39, "HISS": 40, "r²SCAN": 37}, "Huang_Rhys_factor": {"HSE06": 87.0, "DD-r²SCAN": 87.0, "HISS": 95.0, "r²SCAN": 76.0}}], "electron_capture": {"reaction": "Be_Ga–F_i(0) + e⁻ → Be_Ga–F_i(-1)", "centre": "neutral", "energy_released_eV": {"HSE06": 1.63, "DD-r²SCAN": 2.1, "HISS": 2.17, "r²SCAN": 1.51}, "Marcus's_barrier_eV": {"HISS": 0.06}, "no_cross_section": "No usable electron–phonon coupling was obtained."}, "hole_capture": {"reaction": "Be_Ga–F_i(-1) + h⁺ → Be_Ga–F_i(0)", "centre": "attractive", "energy_released_eV": {"HSE06": 1.59, "DD-r²SCAN": 1.59, "HISS": 1.89, "r²SCAN": 0.86}, "barrier_on_the_curves_eV": {"HSE06": 0.01, "DD-r²SCAN": 0.0, "HISS": 0.02, "r²SCAN": 0.05}, "Marcus's_barrier_eV": {"HISS": 0.1}, "no_cross_section": "No usable electron–phonon coupling was obtained."}, "agreement_between_methods": {"the_level_lies": {"in the gap's lower half": "HSE06, DD-r²SCAN, HISS and r²SCAN"}, "the_lower_barrier_on_the_curves_is": {"the hole's": "HSE06, DD-r²SCAN, HISS and r²SCAN"}, "the_electron's_capture_is": {"not inverted": "HSE06, DD-r²SCAN, HISS and r²SCAN"}, "the_hole's_capture_is": {"not inverted": "HSE06, DD-r²SCAN, HISS and r²SCAN"}, "range_of_λ_among_the_hybrids_as_percent_of_its_mean": 17}, "atoms_in_HSE06": {"orbital_that_takes_the_carrier": "By Löwdin's projections at x = 0.43 and one k-point, which can make like atoms differ, it has 59% on N1 (mostly p) and 21% on F1 (mostly p), and 2% on the half of the atoms that is furthest from the defect.", "bonds_and_near_distances_that_change_most_Å_from_0_to_-1": ["N1–F1 1.464 → 2.055", "Be1–F1 1.634 → 1.529", "Ga1–N1 2.017 → 1.924", "Ga2–N1 1.961 → 1.869", "N3–Be1 1.736 → 1.818", "N2–Be1 1.735 → 1.803"], "columns": "atom | place at x = 0, in Å from the defect's middle | move to x = 1, in Å | moments at x = 0 and 1, in μB | Bader charges likewise", "nearest_atoms": ["Be1 | -0.18 -0.10 -0.79 | 0.01 0.14 0.13 | 0.00 0.00 | 1.73 1.73", "F1 | 0.18 0.10 0.79 | -0.35 0.70 -0.12 | 0.00 0.11 | -0.57 -0.87", "N1 | -0.19 -0.11 2.19 | 0.02 -0.10 0.27 | 0.00 0.67 | -0.83 -1.24", "N2 | -1.68 0.76 -0.96 | -0.09 0.03 -0.10 | 0.00 0.01 | -1.83 -1.79", "N3 | -0.18 -1.83 -0.96 | 0.01 0.07 0.08 | 0.00 0.00 | -1.83 -1.81", "N4 | 1.36 0.79 -1.04 | 0.06 0.00 -0.01 | 0.00 0.01 | -1.78 -1.79", "Ga1 | 1.53 0.89 2.51 | -0.09 -0.05 -0.09 | 0.00 0.02 | 1.71 1.73", "Ga2 | -0.18 -2.06 2.43 | 0.01 -0.02 0.00 | 0.00 0.02 | 1.69 1.69", "N5 | -0.17 -1.96 4.36 | 0.00 -0.05 0.03 | 0.00 0.07 | -1.69 -1.67"]}, "curves_in_HSE06": {"columns": "x | Q in u½Å | the cell's energy in eV above its own minimum, of Be_Ga–F_i(0) | of Be_Ga–F_i(-1). Brackets mark a point that the curve leaves out, as one charge's electrons are changing their state there or before it, and a dash one that wasn't obtained.", "points": ["-1.16 | -4.90 | 2.580 | (4.995)", "-0.78 | -3.31 | 1.325 | (3.758)", "-0.48 | -2.02 | 0.566 | (3.009)", "-0.23 | -0.99 | 0.147 | (2.595)", "0.00 | 0.00 | 0.000 | (2.452)", "0.14 | 0.60 | 0.053 | (2.422)", "0.29 | 1.21 | 0.203 | 1.712", "0.43 | 1.81 | 0.424 | 1.086", "0.57 | 2.42 | 0.689 | 0.600", "0.71 | 3.02 | 0.975 | 0.262", "0.86 | 3.62 | 1.263 | 0.064", "1.00 | 4.23 | 1.547 | 0.000", "1.21 | 5.12 | (1.974) | 0.137", "1.44 | 6.09 | (2.543) | 0.606", "1.66 | 7.03 | (3.340) | 1.421", "1.88 | 7.96 | (4.499) | 2.645"]}, "host_crystal": {"primitive_cell_Å": ["3.1839 0.0000 0.0000", "-1.5920 2.7574 0.0000", "0.0000 0.0000 5.1846"], "supercell_matrix": [[3, -1, 1], [-2, -3, 2], [1, -2, -2]], "nearest_image_Å": 12.6, "means_over_directions_in_r²SCAN": {"optical_permittivity": 5.43, "static_permittivity": 9.95, "mean_longitudinal_optical_phonon_meV": 91}, "masses_of_one_band_and_valley_in_HSE06": {"electron": {"density_of_states": 0.2, "harmonic_mean": 0.2}, "hole": {"density_of_states": 1.4, "harmonic_mean": 0.51}}}, "notes_on_the_results": {"notes_with_values_in_HSE06_unless_they_name_another_method": ["This Be_Ga–F_i(0) lies 0.02 eV above the lowest that was found at that charge. The level between the two charges' lowest states is at 1.61 eV from the valence band's edge.", "At the other charge's structure Be_Ga–F_i(0) has a lower electronic state than the one whose values are given: by 0.12 eV in HSE06 (net spin 0 μB), 0.28 eV in DD-r²SCAN (net spin 0 μB), 0.21 eV in HISS (net spin 0 μB) and 0.19 eV in r²SCAN (net spin 0 μB).", "In HSE06, DD-r²SCAN, HISS and r²SCAN an atom moves by over 0.6 Å, so one straight vibration describes the change only roughly."]}, "run_times": ["HSE06 relaxation and search for lower electronic states in our DFT code, 3 runs (157 atoms): 23 to 29 s each on one H100.", "HSE06 in our DFT code: both charges' relaxations, the points of both curves, and the searches for lower electronic states (157 atoms): 241 s on one H100.", "HSE06 relaxation of the perfect supercell, and band edges in the primitive cell, in our DFT code (156 atoms): 16 s on one H200.", "DD-r²SCAN in our DFT code: both charges' relaxations, the points of both curves, and the searches for lower electronic states (157 atoms): 316 s on one H100.", "DD-r²SCAN relaxation of the perfect supercell, and band edges in the primitive cell, in our DFT code (156 atoms): 23 s on one H200.", "HISS in our DFT code: both charges' relaxations, the points of both curves, and the searches for lower electronic states (157 atoms): 282 s on one H100.", "HISS relaxation of the perfect supercell, and band edges in the primitive cell, in our DFT code (156 atoms): 27 s on one H200.", "r²SCAN in our DFT code: both charges' relaxations, the points of both curves, and the searches for lower electronic states (157 atoms): 1,077 s on 32 vCPUs (Intel Xeon 6975P-C).", "r²SCAN relaxation of the perfect supercell, and band edges in the primitive cell, in our DFT code (156 atoms): 24 s on 32 vCPUs (AMD EPYC)."]}